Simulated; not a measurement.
{"formula": "Hf2In", "space_group": "P6_3/mmc", "property": "optical response and colour of a metal", "method": {"name": "r²SCAN", "program": "dft", "known_error": "In our tests on 21 metals, its reflectance near 633 nm missed the measured one by 4 percentage points in the median, but by 19 to 28 in copper, TiN and AuAl₂, and in an earlier test by 38 in VN."}, "notes": ["The spectrum is that of independent particles, without local fields or spin–orbit coupling. The free electrons' damping isn't calculated, but taken as 0.1 eV. The transitions between bands are smeared by 0.1 eV, and their lifetimes, which would smooth peaks and dips, are left out.", "A reflectance is a flat surface's at normal incidence, and the colour is that of its mirror reflection in daylight. They and ε are means over polarisations. The film is free-standing and has that mean ε, and the sunlight is AM1.5G. The sphere is far smaller than the wavelength, and a value for a range is a mean over photon energy. The dip is the lowest clear local minimum from 390 to 750 nm, and its place is only rough.", "The lowest plasmon is taken as the first energy at which ε₁ rises through zero with an ε₂ under 2, or under 5 if that zero is sharp. The strongest peak of energy loss can lie far higher. Over 8 eV ε₁ often grazes zero, so the plasmon can be many eV wide, and another zero could have counted. Its energy hasn't been tested against measurement."], "values": {"unscreened_plasma_energy_of_free_electrons_eV": 3.9, "least_unscreened_plasma_energy_over_polarisations_eV": 3.02, "polarisation_of_plasmon_and_onset": "along c", "lowest_plasmon_eV": 14.99, "interband_onset_eV": null, "reflectance_percent": {"450 nm": 46, "550 nm": 50, "633 nm": 46, "650 nm": 47}, "permittivity_at_633_nm": {"ε1": 5.4, "ε2": 17}, "dip_in_reflectance": {"wavelength_nm": 460, "reflectance_percent": 45}, "interband_ε2": {"0.5 eV": 24, "0.75 eV": 17, "1 eV": 21, "1.25 eV": 27, "1.5 eV": 24, "2 eV": 17, "3 eV": 17, "5 eV": 9.1}, "colour_CIELAB": {"L*": 75, "a*": -3, "b*": 2, "C*": 4}, "sunlight_absorbed_by_an_opaque_piece_percent": 47, "daylight_through_a_10_nm_film_percent": 24, "width_of_hyperbolic_range_eV": 0.0, "absorption_of_a_small_sphere_in_water_um2_per_um3": {"400 to 700 nm": 13, "700 to 1350 nm": 5.4}, "mean_interband_ε2_from_800_to_2500_nm": 22}, "structure": {"cell": {"a": 4.99, "c": 5.999}, "sites": [["Hf", "2a", 0, 0, 0], ["Hf", "2c", "1/3", "2/3", 0.25], ["In", "2d", "1/3", "2/3", 0.75]], "relaxed_in": "r²SCAN", "starting_structure": "a guess, made by putting other elements into a known structure and scaling its cell"}, "ground_state": {"method": "r²SCAN", "program": "dft", "energy_above_hull_meV_per_atom": 45, "magnetic_order": "none"}, "notes_on_the_results": {"notes": ["The free electrons' plasma energy is 3.90 eV (3.0 across c and 5.2 along c). The plasmon is given for light polarised along c, where the crystal conducts best. That polarisation's ε₁ first rises through zero at 1.00 eV, but with an ε₂ of 17 that is too damped to count as a plasmon. The lowest zero that is sharp, or has little loss, is the plasmon at 14.99 eV.", "Up to 8 eV, the mean ε₂ of the transitions between bands has local peaks of 27 at 1.3 eV and 8.1 at 7.2 eV. For light polarised along c, the ε₂ of the transitions between bands is already over 1 at 0.3 eV, the lowest energy that is looked at, so no onset is given. A clear window, in which it stays under 1 just above the plasmon, is looked for only where the plasmon lies under 5 eV.", "At 633 nm, by axis, ε is 6.5 + 21i across c and 3.1 + 11i along c. Depending on the polarisation, it reflects 50% across c and 39% along c, a contrast of 12 points by the unrounded values.", "The absorption of a small sphere of it in water has no strong, clear peak between 0.5 and 5 eV, but rises to 56 μm² per μm³ by 5 eV. The sphere's plasmon needs ε₁ near −3.5 and a small ε₂.", "From 1.25 eV to 1.81 eV, ε₁ is negative for one polarisation and positive for another, and that is the widest of several such stretches. But to count as hyperbolic it has to be larger in size than ε₂ in both, and no such range is 0.05 eV wide. Within that stretch it comes nearest at 1.44 eV, where ε is 10 + 28i across c and −5.7 + 20i along c.", "The remaining notes are on the crystal's structure and ground state.", "The crystal lies 45 meV per atom above another structure of this formula, one built by analogy with a form of Hf₂Tl, in space group I4/mmm."]}, "run_times": {"this_property": ["r²SCAN single point with independent-particle optics (6 atoms, 648 k-points, 124 bands, k·p interpolation between the k-points): 1.7 min on 4 vCPUs (Intel Xeon)."]}}